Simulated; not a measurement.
{"formula": "Pb2Mn3O8", "space_group": "C2/m", "property": "refractive index and optical absorption", "method": {"name": "r²SCAN+U+rVV10 by independent particles, moved to HSE06's gap, without excitons, local fields, phonons or spin–orbit coupling", "program": "dft", "known_error": "We have no test on magnets, and in our tests on 54 other crystals with direct gaps over 1.2 eV, it missed the refractive index measured below the gap by 3% on average."}, "notes": ["In a magnet one shift for all transitions is crude, and those within an ion's own shell, which colour many such crystals, are missing. Local fields would lower the index and the absorption most for light polarised perpendicular to its layers. In our tests on four layered semiconductors, that index less the one within the layers was 0.2 to 0.6 too high, so a large birefringence may be half the real one, and a small one many times too small or of the wrong sign. If p, d or f levels of Pb form a band edge, spin–orbit coupling mixes them, which can brighten a weak or forbidden transition, though not one that parity forbids, and can shrink the spread between polarisations.", "The onsets share the error of HSE06's gap. In our tests on 44 magnetic insulators of 3d metals, HSE06 missed the measured gap, mostly an edge of absorption, by 0.7 eV on average, and was usually too wide.", "Coordinates of k are in the reciprocal axes of the conventional cell.", "The remaining notes are on the crystal's structure and ground state.", "In our tests on oxides, the gap in r²SCAN with a U missed measured ones by 0.5 eV on average, and was about as often too wide as too narrow.", "r²SCAN+U+rVV10 can choose the wrong magnetic order, or give one to a crystal that really has none."], "structure": {"cell": {"a": 12.397, "b": 5.797, "c": 4.986, "beta": 109.56}, "sites": [["Pb", "4i", 0.3003, 0, 0.8361], ["Mn", "2a", 0, 0, 0], ["Mn", "4h", 0, 0.2537, 0.5], ["O", "4i", 0.0842, 0, 0.3987], ["O", "4i", 0.4071, 0, 0.5381], ["O", "8j", 0.0861, 0.2269, 0.89]], "relaxed_in": "r²SCAN+U+rVV10 (U = 1.7 eV on Mn)", "starting_structure": "a calculated one, made by putting other elements into a structure from the Materials Project or the Crystallography Open Database and relaxing it with the learned potential PET-OMat"}, "values": {"refractive_index_at_long_wavelengths": 2.51, "electronic_permittivity": 6.28, "refractive_index_at_589_nm": 2.75, "refractive_index_at_589_nm_by_polarisation": {"at 4° from a": 2.71, "along b": 2.72, "nearly perpendicular to the ab plane": 2.81}, "birefringence_at_long_wavelengths": 0.09, "birefringence_at_589_nm": 0.102, "abbe_number": null, "onset_of_direct_absorption_at_1_per_μm_eV": 2.32, "onset_above_band_gap_eV": 0.24, "onset_of_direct_absorption_at_10_per_μm_eV": 2.76, "direct_absorption_at_589_nm_per_μm": 0, "efficiency_of_an_ideal_solar_cell_0.5_μm_thick_by_direct_absorption_percent": 13.8}, "ground_state": {"method": "r²SCAN+U+rVV10", "program": "dft", "energy_above_hull_meV_per_atom": 0, "magnetic_order": "ferromagnetic"}, "notes_on_the_results": {"notes": ["Every transition is moved up by 0.83 eV, which makes the least direct gap 2.26 eV, as in HSE06. The band gap in HSE06 is 2.08 eV, and without phonons nothing is absorbed between the two.", "The transition across r²SCAN+U+rVV10's least direct gap, at a point near k = (0.1, 0.39, −0.28), is weak: its Kane energy 2|p|²/m is 0.10 eV, as a mean over polarisations. The first transition at that point whose mean Kane energy is 1 eV or more lies 2.24 eV higher.", "Some polarisation reaches 1 per μm at 2.26 eV, and at 2.49 eV all of them do, a spread of 0.23 eV. The first polarisation lies at 3° from c and the last along b, 90° apart.", "Up to 9 eV, the mean ε₂, smoothed by 0.1 eV, has a peak of 8.4 at 5.4 eV.", "The mean index rises by 0.2864 from 656 to 486 nm, for an Abbe number of 6.1, which doesn't count, since the crystal absorbs at or near those wavelengths.", "Sunlight (AM1.5G) offers 12.9 mA/cm² above the band gap of 2.08 eV, of which a film 500 nm thick on a mirror, with no reflection at its front, absorbs 8.5 by direct transitions. With only the radiative loss of a perfect absorber with that gap, a film's efficiency would be 13.8%."]}, "run_times": {"this_property": ["HSE06 single point with band energies (13 atoms, 48 k-points, bands at 5 k-points, spin-polarised): 22 s on 16 vCPUs (Intel Xeon 6975P-C).", "r²SCAN+U+rVV10 single point with independent-particle optics (13 atoms, 240 k-points, 120-point k-mesh for the optics, 118 bands, k·p interpolation between the k-points, spin-polarised): 57 s on 16 vCPUs (Intel Xeon).", "r²SCAN+U+rVV10 single point with independent-particle optics (13 atoms, 240 k-points, 1 k-point for the optics, 32 empty bands, spin-polarised): 41 s on 16 vCPUs (AMD EPYC).", "Together these used 32 vCPU-minutes."]}}